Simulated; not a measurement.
{"formula": "La5Si3O13", "space_group": "P6_3/m", "property": "relaxed structure and formation energy", "method": {"name": "r²SCAN", "program": "dft", "known_error": "On oxides and halides in our tests, it missed measured formation enthalpies by 0.07 eV per atom and volumes by 1% on average. Its competing phases and elements may have used any of our builds. Put on one zero, their energies agreed within 0.13 meV per atom in nine of ten, but about one magnetic run in fifty ended in another state."}, "notes": ["A learned potential took the relaxation's first steps, and DFT finished it. No distortion of lower symmetry was looked for, except any that an order of spins or orbitals brings, so the crystal may be unstable against one.", "The hull is built from a list of measured and predicted phases of these elements, in the same method. Most of those were relaxed by a learned potential and then loosely by DFT, which in a few left the potential's cell as it was.", "A label such as La1 counts that element's sites, in the structure's order.", "The formation energy is relative to double hcp La, diamond Si and O₂ molecules.", "Our list of phases has no other structure of this formula, so none was compared.", "The relaxed crystal is itself among the listed phases, one from the Materials Project.", "r²SCAN can choose the wrong magnetic order, or give one to a crystal that really has none."], "caution": "Some of these results are doubtful; see the notes after them.", "values": {"formation_energy_eV_per_atom": -3.497, "energy_above_hull_meV_per_atom": 49, "cohesive_energy_eV_per_atom": 6.86, "band_gap_eV": 0.15, "gap_is_direct": false, "least_direct_gap_eV": 0.32, "density_g_per_cm3": 5.47, "volume_Å3_per_atom": 14.25, "magnetic_order": "antiferromagnetic", "kind_of_order_is_decided_in_this_method": true, "net_moment_μB_per_formula_unit": 0.0, "dimensions_of_bonding": 3, "is_polar": false, "nearest_neighbours_Å": {"Si–O": 1.62, "La–O": 2.33}, "neighbours": {"La1": "9 O (3 at 2.50, 3 at 2.60 and 3 at 2.90 Å)", "La2": "7 O at 2.33 to 2.71 Å [distorted LaO₇ pentagonal bipyramid; 2 more O at 3.47 Å]", "Si": "4 O (1 at 1.62, 1 at 1.63 and 2 at 1.64 Å) [SiO₄ tetrahedron, angles 106 to 113°]", "O1": "3 La at 2.33 Å", "O2, O3 and O4": "1 Si at 1.62 to 1.64 Å and 3 La at 2.47 to 2.90 Å"}, "shortest_distances_of_other_pairs_Å": {"La–Si": 3.22, "La–La": 3.48}, "lowest_mixture_of_other_formulas": [{"formula": "La2SiO5", "space_group": "P2_1/c", "share_of_atoms": 0.857, "formation_energy_eV_per_atom": -3.604, "structure_is_from": "the Materials Project"}, {"formula": "La2Si2O7", "space_group": "P-1", "share_of_atoms": 0.131, "formation_energy_eV_per_atom": -3.49, "structure_is_from": "the Materials Project"}, {"formula": "Si", "share_of_atoms": 0.012}], "energy_above_that_mixture_meV_per_atom": 49}, "structure": {"cell": {"a": 9.787, "c": 7.215}, "sites": [["La", "4f", "1/3", "2/3", 0.0085], ["La", "6h", 0.0118, 0.2435, 0.25], ["Si", "6h", 0.4, 0.3676, 0.25], ["O", "2a", 0, 0, 0.25], ["O", "6h", 0.1585, 0.6822, 0.25], ["O", "6h", 0.5298, 0.122, 0.25], ["O", "12i", 0.093, 0.344, 0.5693]], "relaxed_in": "r²SCAN", "before_relaxation": {"source": "a calculated one from the Materials Project", "space_group": "P6_3/m", "cell": {"a": 9.822, "c": 7.297}, "sites": [["La", "4f", "1/3", "2/3", 0.0048], ["La", "6h", 0.0117, 0.2428, 0.25], ["Si", "6h", 0.4002, 0.3701, 0.25], ["O", "2a", 0, 0, 0.25], ["O", "6h", 0.1621, 0.6784, 0.25], ["O", "6h", 0.5298, 0.1241, 0.25], ["O", "12i", 0.0907, 0.3429, 0.5692]]}}, "notes_on_the_results": {"notes": ["Through its 9 O, La1 shares faces with 2 La, edges with 6 La and 3 Si, and corners with 3 Si. Through its 7 O, La2 shares edges with 4 La and 1 Si, and corners with 6 La and 4 Si. Through its 4 O, Si shares edges with 3 La, and corners with 6 La.", "The band gap is indirect, from A to Γ. The least direct gap lies at Γ.", "In r²SCAN, a gap as narrow as this crystal's is often half the real one, or less."]}, "run_times": {"relaxation_and_ground_state": ["The learned potential PET-MAD, first guess at the structure, which DFT may not use (42 atoms): 11 s on 4 vCPUs (Intel Xeon).", "r²SCAN single point, 6 runs (42 atoms): from 22 s (3×3×3 k-mesh, spin-polarised) to 4.9 min (36 k-points, spin-polarised, light settings) on 4 vCPUs, summing to 12 min.", "r²SCAN single point, 10 runs (spin-polarised): from 18 s (42 atoms, 36 k-points, light settings) to 2.2 min (84 atoms, 32 k-points, light settings) on 16 vCPUs, summing to 10 min.", "r²SCAN single point (84 atoms, 32 k-points, spin-polarised, light settings): 4 s on one H100 GPU.", "r²SCAN relaxation (42 atoms, 80 k-points, spin-polarised, 7 steps): 6 s on one H100 GPU.", "r²SCAN single point with band energies, 2 runs (42 atoms, 80 k-points, spin-polarised): 4 s (bands at 6 k-points) and 5 s (bands at 41 k-points) on one H100 GPU.", "Together these used 3.5 vCPU-hours and 19 s of an H100."]}}